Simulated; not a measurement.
{"formula": "BaAgSb", "space_group": "P-6m2", "property": "second-order optical susceptibility", "method": {"name": "r²SCAN perturbation theory to third order, for the electrons at low frequency with the ions held, on the structure from r²SCAN+rVV10", "program": "The DFT code, with our own scripts for the figures over directions", "known_error": "The error of these figures isn't known, since our tests against measurement counted no such run."}, "notes": ["The response has local fields but no excitons, and keeps r²SCAN's own gap, which is about 0.4 eV on its k-mesh, though a mesh can miss the band edges.", "A direction in square brackets is a lattice vector's.", "If spin–orbit coupling, which this response leaves out, makes the real gap narrower than r²SCAN's is without it, the electrons' response is probably larger, and if it closes or inverts the gap these values don't hold.", "The remaining notes are on the crystal's structure and ground state.", "With spin–orbit coupling a gap in r²SCAN+rVV10 is usually too narrow, so it needn't be nearer the real one than the gap without."], "caution": "Some of these results are doubtful; see the notes after them.", "structure": {"cell": {"a": 4.827, "c": 13.933}, "sites": [["Ba", "1a", 0, 0, 0], ["Ba", "2g", 0, 0, 0.3345], ["Ag", "1d", "1/3", "2/3", 0.5], ["Ag", "2i", "2/3", "1/3", 0.167], ["Sb", "1f", "2/3", "1/3", 0.5], ["Sb", "2h", "1/3", "2/3", 0.1696]], "relaxed_in": "r²SCAN+rVV10", "starting_structure": "a calculated one from the Alexandria database"}, "values": {"powder_d_pm_per_V": null, "largest_d_with_pump_and_harmonic_polarised_alike_pm_per_V": null}, "ground_state": {"method": "r²SCAN+rVV10", "program": "dft", "energy_above_hull_meV_per_atom": 11, "magnetic_order": "none"}, "notes_on_the_results": {"notes": ["This run failed a check, so its figures are only in these notes, as calculated, and aren't given as values. In r²SCAN+rVV10 the gap is only 0.27 eV, under our limit of 0.3 eV, below which a response of third order may be far off. In r²SCAN+rVV10 the least direct gap is only 0.59 eV, under our limit of 0.7 eV, below which a response of third order depends strongly on the gap, and may not be converged.", "d = χ⁽²⁾/2 in pm/V, with x along a and z along c: d₂₂ = −15.3, and symmetry gives the rest.", "Kurtz and Perry's root mean square over orientations, as for a powder, is 10.6 pm/V. With the pump and its harmonic polarised alike, d reaches 15.3 pm/V, along [1 −1 0].", "The electrons' refractive index at low frequency is 3.781 for light polarised across c and 2.955 along it. Miller's ratio, the powder's d over the cube of the mean susceptibility of 11.4, is 0.007 pm/V. The run bounds its own numerical error at 0.01 pm/V in an entry of d.", "The remaining notes are on the crystal's structure and ground state.", "The crystal lies 11 meV per atom above another structure of this formula, one from the Materials Project in space group P6_3/mmc.", "In r²SCAN+rVV10, a gap as narrow as this crystal's is often half the real one, or less."]}, "run_times": {"this_property": ["r²SCAN DFPT Raman tensors and χ⁽²⁾ with their ground state (9 atoms, 50 k-points, 484-point k-mesh for the density and further k-points of its own for the field's response): 60 min on 16 vCPUs (Intel Xeon)."]}}